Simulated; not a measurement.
{"formula": "PaNF", "space_group": "R-3m", "property": "orbital make-up of the electronic states", "method": {"name": "r²SCAN, with Löwdin's projections of the states", "program": "our DFT code", "known_error": "In our tests on 61 crystals, our DFT code and VASP agreed within 0.05 eV on a centre and 1 point on a share nine times in ten, but another choice of orbitals often changes a share by 10 to 60% of itself, and typically moves a centre by 0.1 eV, or by 0.3 for an early metal's d and 0.7 for a metal's p."}, "notes": ["Our DFT code projects the states on free atoms' orbitals, made orthogonal by Löwdin's method, and our own script averages over energy, so counts and shares are approximate.", "A shell's centre is the mean energy of the middle 80% of its filled states, over all its element's atoms, and its marks are the means around their 10% and 90% points. Its count includes its share of the bonds, so a formally empty shell has one too.", "What a shell has below the lowest energy that is counted, as in the 2s bands of N, O and F, is left out, so its count can be short.", "Energies are from the valence-band top, and states are counted down to −12 eV. A shell may have gaps between its marks, so its centre is a mean and needn't be a level. Weight in a distant band can pull a mark far out, and the centre too.", "In reality the 5f states of Pa are much changed by spin–orbit coupling and by correlation, which are left out, so their figures are only a rough guide.", "The shares of the highest filled and the lowest empty state are means over any states that are degenerate with them. Those within 0.3 eV can differ, since a flatter band nearby can outweigh that state.", "The rest of the states lies in shells that aren't named, such as most elements' outer s, or in no orbital, as between the atoms. Most metals' empty p shells aren't projected on, so their neighbours' counts and shares take in part of that weight.", "The d shell of Pa is wide enough to take in part of the neighbours' states, so its weight in the filled states can be too high.", "The remaining notes are on the crystal's structure and ground state.", "Few compounds of Pa have been made, so a missing competing phase is likelier than usual.", "A partly filled 5f shell has several states in r²SCAN, and a calculation can end in one that is up to 0.1 eV per atom above the lowest, with another gap and another ranking of the magnetic orders.", "r²SCAN puts the filled 5f levels of protactinium too high and the empty ones too low, so the real gap may be much wider than r²SCAN's, as it was by 1.5 to 2 eV in our tests of three dioxides.", "The ground state's two gaps alone don't show whether spin–orbit coupling has inverted the bands.", "With spin–orbit coupling a gap in r²SCAN is usually too narrow, unless the bands are inverted, so it needn't be nearer the real one than the gap without.", "r²SCAN can choose the wrong magnetic order, or give one to a crystal that really has none."], "caution": "The crystal's structure or ground state is in some doubt; see the notes after the results.", "structure": {"cell": {"a": 3.889, "c": 19.961}, "sites": [["Pa", "6c", 0, 0, 0.2361], ["N", "6c", 0, 0, 0.123], ["F", "6c", 0, 0, 0.3653]], "relaxed_in": "r²SCAN", "starting_structure": "a calculated one from the Open Quantum Materials Database"}, "values": {"filled_shells": {"Pa 6d": {"electrons_per_atom": 1.6, "centre_eV": -5.09, "lower_mark_eV": -8.5, "upper_mark_eV": -2.0}, "Pa 5f": {"electrons_per_atom": 1.6, "centre_eV": -2.13, "lower_mark_eV": -5.6, "upper_mark_eV": 0.0}, "N 2p": {"electrons_per_atom": 3.7, "centre_eV": -4.26, "lower_mark_eV": -5.2, "upper_mark_eV": -3.3}, "F 2p": {"electrons_per_atom": 5.4, "centre_eV": -7.89, "lower_mark_eV": -8.7, "upper_mark_eV": -6.7}}, "shares_within_0.3_eV_of_the_valence_band_top_percent": {"Pa 5f": 78, "Pa 6d": 15, "N 2p": 3, "F 2p": 1, "the rest": 3}, "shares_within_0.3_eV_of_the_conduction_band_bottom_percent": {"Pa 5f": 94, "Pa 6d": 3, "N 2p": 1, "F 2p": 1, "the rest": 1}, "shares_of_the_highest_filled_state_percent": {"Pa 5f": 84, "Pa 6d": 9, "F 2p": 2, "N 2p": 2, "the rest": 3}, "shares_of_the_lowest_empty_state_percent": {"Pa 5f": 97, "Pa 6d": 2, "N 2p": 1}}, "ground_state": {"method": "r²SCAN", "program": "our DFT code", "energy_above_hull_meV_per_atom": 4, "magnetic_order": "antiferromagnetic"}, "notes_on_the_results": {"notes": ["The remaining notes are on the crystal's structure and ground state.", "The ground state's moments on protactinium are the spins alone, without the orbital moments that spin–orbit coupling brings. The real moments on protactinium, and their order, may be quite different, or they may vanish."]}, "run_times": {"this_property": ["Our DFT code, r²SCAN single point with density of states (6 atoms, 9×9×9 k-mesh, 17×17×17 k-mesh for the density of states, spin-polarised): 1.7 min on 16 vCPUs (Intel Xeon)."]}}